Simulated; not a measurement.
{"material": "amorphous SiO₂/largely crystalline HfO₂ with an oxide layer of 75% Be and 25% Th", "family": "dipole layers between amorphous silica and largely crystalline hafnia", "design": {"dopant": "Be", "codopant": "Th", "share": 25}, "added_cations_1e14_per_cm2": {"Be": 5.44, "Th": 1.81}, "method": "Learned potentials made this structure. NEP89 quenched the two films, and PET-MAD relaxed them, and then, with every mass set to 25 u, melted the middle of the stack at 5000 K, held it at 3200 K for 4.5 ps, cooled it to 1400 K in 9 ps and then to 100 K, and relaxed it. r²SCAN at 500 eV (PAW, Γ point, dipole correction) then relaxed it for up to 12 steps, towards 0.12 eV/Å. Atoms tagged 0 stayed where the potentials put them, and those tagged 2 moved as one body. The undoped stacks' and crystalline oxides' values were calculated beforehand in the DFT code, with the same PAW files. A threshold shift is the vacuum step of a blank, which is the same stack with a layer of HfO₂, less this stack's.", "check_against_measurements": "This method missed its check: for six elements, differences between mean shifts were 0.32 V off, where 0.25 was allowed and predicting no change gives 0.44. That supports a large change's direction, and not its size. The other quantities are unchecked. No measured shift was compared for Be. No measured shift was compared for Th.", "limits": "There is no silicon channel, gate metal or fixed charge, and the layer was put at the interface by hand. The potentials have no explicit long-range electrostatics. PET-MAD's energies favour large dipoles more than r²SCAN's do, so it probably exaggerates differences between layers. The slab's free faces can set its gap. The melt's height is fixed by an assumed volume for each oxide, which the added thickness mostly repeats.", "note": "This is one small glass. Its step scatters from glass to glass by 0.6 to 1.2 V, depending on the layer, so only the mean of many is a prediction. A state's shares are as the DFT code divides it among the atoms, and another division would give other shares.", "zero_of_the_shifts": "The blank only adds HfO₂ to HfO₂, which should shift nothing, yet its vacuum step lies 0.26 ± 0.05 V from that of the stack with no layer, for an unknown cause. So the zero of these shifts is unsure by about that much, and those from the blank were mostly more negative than the measured ones. This layer's mean shift is negative from the blank and positive from the stack with no layer, so the calculation doesn't show which way it moves a threshold.", "threshold_shift_of_all_cells_V": {"mean": -0.109, "standard_error": 0.065, "cells": 127, "mean_from_the_stack_with_no_layer": 0.157}, "r2SCAN": {"vacuum_step_hafnia_less_silica_eV": -1.993, "slab_gap_eV": 3.581, "highest_filled_state_shares": {"O": 0.94, "Si": 0.04, "Hf": 0.0, "Be": 0.02, "Th": 0.0}, "lowest_empty_state_shares": {"O": 0.38, "Si": 0.0, "Hf": 0.61, "Be": 0.0, "Th": 0.01}, "threshold_shift_V": 0.366, "largest_force_left_eV_per_angstrom": 0.107, "dopants": {"Be": {"effective_coordination_number": 3.18, "oxygen_bond_angstrom": 1.548, "share_of_its_oxygens_on_Si": 0.45, "share_of_its_oxygens_on_Hf": 0.55}, "Th": {"effective_coordination_number": 5.27, "oxygen_bond_angstrom": 2.319, "share_of_its_oxygens_on_Si": 0.45, "share_of_its_oxygens_on_Hf": 0.64}}, "Si_O_Si_bridges": 41, "oxygens_on_one_Si": 14, "O_O_bonds": 0}, "structure_from_the_learned_potentials": {"cell_angstrom": [10.5, 10.5, 28.0], "elements": "O O O Si O Si Si Si O O O O O O Si O Si Si O O O O O O Si O Si O O Si Si Si O Si O O O Si Si O O O O O O O O Si O O O Si O Si O O O O O O Si O Si O Si O Si O Si O Si O O O O O O O Hf O O O O O O Hf Hf Hf O Hf O Hf O O Hf O O O O O O O O O O Hf O O Hf O O O O Hf O Hf Hf O O O O Hf O Hf O O Hf O O O Hf Hf O O Hf Hf Hf Hf O Hf Hf O O Hf Be Be Th O O O O O Be O Be O O O Be O Th Be", "tags": "101000111111111001111000110001010101111100111011101011100000001001110000112112112122122211111222121211211222112211112222212112211111212222212221111111111111111111", "positions_angstrom": [[5.503, 7.731, 11.296], [4.009, 0.845, 5.647], [2.016, 0.448, 12.433], [4.506, 9.771, 5.762], [3.148, 3.468, 6.114], [2.521, 4.906, 6.71], [2.758, 5.017, 9.577], [8.952, 2.976, 9.165], [4.625, 10.319, 12.015], [1.65, 7.793, 9.118], [9.853, 1.36, 12.835], [6.412, 7.951, 14.091], [1.288, 5.247, 10.068], [8.511, 7.622, 12.554], [2.837, 9.697, 15.645], [4.399, 2.02, 8.007], [7.486, 9.611, 5.953], [4.005, 2.181, 9.591], [1.796, 9.948, 16.916], [3.205, 0.884, 10.092], [7.062, 9.668, 12.051], [7.993, 0.663, 5.812], [10.472, 0.589, 6.196], [8.596, 8.468, 5.539], [5.704, 9.397, 11.263], [5.851, 5.202, 10.246], [9.773, 7.464, 6.095], [3.448, 8.718, 5.05], [9.188, 4.302, 8.224], [3.097, 10.415, 11.403], [3.411, 1.947, 6.709], [6.278, 3.707, 10.758], [0.634, 7.739, 5.205], [10.096, 2.775, 11.999], [2.069, 1.305, 7.367], [8.406, 9.87, 14.139], [0.269, 8.761, 12.727], [7.583, 8.748, 13.284], [9.931, 7.758, 11.775], [7.612, 3.344, 9.97], [2.666, 6.396, 6.002], [0.243, 10.16, 8.592], [9.804, 8.24, 10.252], [3.183, 3.522, 9.979], [0.19, 6.344, 12.154], [9.349, 5.873, 6.022], [5.819, 9.81, 9.701], [8.867, 0.937, 14.081], [2.845, 8.868, 11.088], [8.902, 1.745, 8.09], [5.355, 2.435, 10.431], [9.834, 4.478, 6.735], [3.597, 6.375, 10.236], [7.523, 3.485, 13.422], [9.96, 2.561, 10.368], [1.863, 9.152, 6.891], [10.144, 7.732, 7.671], [6.03, 9.548, 5.18], [9.42, 3.087, 5.93], [0.948, 4.583, 6.884], [9.185, 1.55, 6.49], [3.348, 5.159, 8.068], [5.233, 6.673, 10.087], [7.209, 9.273, 7.516], [2.166, 7.961, 5.776], [3.992, 4.153, 15.563], [0.254, 8.515, 8.938], [6.291, 3.822, 12.397], [1.078, 0.036, 7.252], [4.611, 9.432, 7.359], [5.838, 8.989, 8.314], [5.655, 7.423, 8.702], [2.858, 6.252, 13.974], [3.024, 4.464, 18.138], [1.779, 4.345, 22.897], [3.134, 0.871, 19.737], [9.332, 6.801, 15.369], [4.218, 0.836, 22.947], [5.288, 0.827, 16.704], [4.987, 6.252, 16.822], [1.814, 2.599, 20.94], [9.228, 3.127, 17.551], [1.778, 0.845, 22.894], [7.03, 7.84, 22.898], [9.434, 9.681, 17.677], [5.655, 4.34, 21.424], [0.407, 4.342, 21.422], [8.323, 6.088, 22.522], [0.752, 4.244, 19.275], [2.252, 2.564, 18.892], [6.374, 2.562, 16.987], [5.068, 4.205, 17.36], [0.298, 4.551, 15.184], [4.22, 4.338, 22.948], [5.655, 0.838, 21.425], [9.468, 0.841, 22.95], [1.348, 2.527, 17.071], [1.816, 9.59, 20.94], [8.466, 1.054, 18.813], [9.471, 4.34, 22.947], [6.423, 9.655, 17.11], [0.657, 8.001, 19.137], [9.786, 2.593, 21.132], [4.088, 2.146, 17.853], [8.55, 7.912, 19.059], [8.322, 9.588, 22.523], [9.792, 9.593, 21.134], [4.538, 2.588, 21.134], [10.069, 1.172, 17.392], [8.833, 3.692, 12.52], [7.065, 6.091, 20.938], [9.79, 6.091, 21.128], [6.061, 7.769, 19.202], [2.044, 4.196, 16.102], [1.726, 6.139, 16.663], [1.548, 6.155, 18.629], [8.32, 2.59, 22.525], [4.54, 9.587, 21.132], [7.066, 9.585, 20.941], [7.03, 4.342, 22.894], [1.78, 7.839, 22.891], [8.937, 5.022, 16.0], [1.816, 6.087, 20.935], [4.782, 8.07, 17.698], [7.548, 1.935, 13.991], [4.54, 6.088, 21.131], [0.404, 0.844, 21.424], [5.961, 0.892, 19.245], [4.145, 10.046, 18.018], [7.214, 5.153, 17.28], [2.224, 9.7, 18.875], [7.445, 2.779, 18.82], [9.472, 7.838, 22.944], [5.826, 4.226, 19.266], [0.407, 7.839, 21.419], [5.658, 7.838, 21.425], [3.071, 6.087, 22.52], [3.07, 2.59, 22.523], [4.22, 7.837, 22.948], [7.759, 6.069, 18.97], [3.071, 9.587, 22.522], [7.064, 2.589, 20.942], [7.027, 0.839, 22.894], [7.567, 9.712, 18.78], [4.415, 0.91, 18.952], [9.785, 4.263, 18.599], [0.787, 7.0, 14.416], [1.822, 9.25, 14.481], [8.539, 4.314, 19.616], [0.768, 0.886, 19.123], [0.863, 3.704, 12.249], [3.089, 7.71, 18.703], [2.624, 7.736, 10.195], [7.442, 4.537, 14.651], [9.841, 8.418, 18.412], [9.75, 5.753, 17.94], [3.861, 0.459, 15.417], [9.636, 1.163, 15.481], [0.787, 5.03, 11.484], [3.856, 8.385, 15.811], [4.869, 6.43, 14.56], [1.288, 9.846, 13.128]]}, "structure_after_r2SCAN": {"cell_angstrom": [10.5, 10.5, 28.0], "elements": "O O O Si O Si Si Si O O O O O O Si O Si Si O O O O O O Si O Si O O Si Si Si O Si O O O Si Si O O O O O O O O Si O O O Si O Si O O O O O O Si O Si O Si O Si O Si O Si O O O O O O O Hf O O O O O O Hf Hf Hf O Hf O Hf O O Hf O O O O O O O O O O Hf O O Hf O O O O Hf O Hf Hf O O O O Hf O Hf O O Hf O O O Hf Hf O O Hf Hf Hf Hf O Hf Hf O O Hf Be Be Th O O O O O Be O Be O O O Be O Th Be", "tags": "101000111111111001111000110001010101111100111011101011100000001001110000112112112122122211111222121211211222112211112222212112211111212222212221111111111111111111", "positions_angstrom": [[5.679, 7.709, 11.342], [4.009, 0.845, 5.647], [2.275, 0.59, 12.383], [4.506, 9.771, 5.762], [3.148, 3.468, 6.114], [2.521, 4.906, 6.71], [2.813, 5.029, 9.584], [9.026, 2.972, 9.157], [4.832, 10.283, 12.064], [1.746, 7.872, 9.116], [10.1, 1.481, 12.742], [6.757, 8.194, 14.132], [1.348, 5.326, 10.047], [8.825, 7.761, 12.633], [3.392, 9.98, 15.493], [4.399, 2.02, 8.007], [7.486, 9.611, 5.953], [4.093, 2.215, 9.598], [2.427, 10.348, 16.799], [3.424, 0.844, 10.069], [7.309, 9.707, 11.974], [7.993, 0.663, 5.812], [10.472, 0.589, 6.196], [8.596, 8.468, 5.539], [5.907, 9.388, 11.277], [5.974, 5.227, 10.278], [9.773, 7.464, 6.095], [3.448, 8.718, 5.05], [9.188, 4.302, 8.224], [3.322, 10.424, 11.4], [3.411, 1.947, 6.709], [6.406, 3.736, 10.798], [0.634, 7.739, 5.205], [10.331, 2.877, 11.892], [2.069, 1.305, 7.367], [8.702, 10.091, 14.094], [0.559, 8.951, 12.727], [7.907, 8.934, 13.272], [10.223, 7.894, 11.822], [7.724, 3.3, 10.035], [2.666, 6.396, 6.002], [0.243, 10.16, 8.592], [9.951, 8.263, 10.29], [3.219, 3.528, 9.985], [0.541, 6.517, 12.202], [9.349, 5.873, 6.022], [5.898, 9.786, 9.712], [9.205, 1.134, 14.058], [3.03, 8.867, 11.122], [8.902, 1.745, 8.09], [5.42, 2.518, 10.47], [9.834, 4.478, 6.735], [3.686, 6.376, 10.257], [7.822, 3.648, 13.403], [10.144, 2.627, 10.281], [1.863, 9.152, 6.891], [10.144, 7.732, 7.671], [6.03, 9.548, 5.18], [9.42, 3.087, 5.93], [0.948, 4.583, 6.884], [9.185, 1.55, 6.49], [3.348, 5.159, 8.068], [5.322, 6.68, 10.11], [7.209, 9.273, 7.516], [2.166, 7.961, 5.776], [4.724, 4.427, 15.449], [0.314, 8.521, 8.918], [6.517, 3.905, 12.439], [1.078, 0.036, 7.252], [4.611, 9.432, 7.359], [5.838, 8.989, 8.314], [5.655, 7.423, 8.702], [3.174, 6.093, 14.159], [3.71, 4.842, 17.957], [2.529, 4.721, 22.75], [3.858, 1.243, 19.564], [9.757, 7.028, 15.319], [4.968, 1.212, 22.8], [5.927, 1.184, 16.458], [5.668, 6.587, 16.613], [2.564, 2.974, 20.793], [9.909, 3.511, 17.399], [2.528, 1.221, 22.746], [7.781, 8.215, 22.751], [10.145, 10.032, 17.544], [6.406, 4.715, 21.277], [1.158, 4.717, 21.275], [9.074, 6.464, 22.375], [1.456, 4.618, 19.13], [2.944, 2.921, 18.695], [7.06, 2.896, 16.858], [5.774, 4.55, 17.24], [0.82, 4.883, 15.125], [4.971, 4.714, 22.801], [6.406, 1.213, 21.278], [10.219, 1.217, 22.802], [2.02, 2.905, 16.878], [2.566, 9.965, 20.792], [9.17, 1.426, 18.654], [10.222, 4.716, 22.8], [7.099, 10.044, 16.917], [1.388, 8.372, 19.011], [10.537, 2.968, 20.985], [4.773, 2.487, 17.662], [9.276, 8.319, 18.999], [9.072, 9.964, 22.376], [10.542, 9.969, 20.987], [5.289, 2.964, 20.987], [10.762, 1.528, 17.241], [9.074, 3.805, 12.423], [7.816, 6.466, 20.791], [10.54, 6.466, 20.981], [6.77, 8.16, 19.003], [2.706, 4.63, 15.862], [2.285, 6.503, 16.573], [2.31, 6.521, 18.52], [9.071, 2.966, 22.377], [5.291, 9.963, 20.984], [7.817, 9.96, 20.794], [7.781, 4.718, 22.747], [2.53, 8.214, 22.744], [9.449, 5.212, 15.899], [2.567, 6.462, 20.788], [5.509, 8.426, 17.46], [7.856, 2.116, 14.041], [5.291, 6.463, 20.984], [1.155, 1.219, 21.277], [6.659, 1.238, 19.116], [4.844, 10.406, 17.816], [7.84, 5.439, 17.241], [2.968, 10.066, 18.727], [8.134, 3.15, 18.677], [10.222, 8.214, 22.797], [6.474, 4.521, 19.159], [1.158, 8.215, 21.272], [6.409, 8.213, 21.277], [3.822, 6.463, 22.373], [3.821, 2.965, 22.376], [4.971, 8.213, 22.801], [8.531, 6.453, 18.839], [3.822, 9.962, 22.375], [7.814, 2.964, 20.794], [7.778, 1.214, 22.747], [8.255, 10.086, 18.605], [5.133, 1.271, 18.765], [10.482, 4.644, 18.469], [1.211, 7.249, 14.431], [2.274, 9.482, 14.426], [9.249, 4.669, 19.5], [1.475, 1.272, 18.973], [1.084, 3.801, 12.186], [3.838, 8.074, 18.529], [2.716, 7.771, 10.195], [7.866, 4.755, 14.582], [10.558, 8.81, 18.338], [10.372, 6.115, 17.824], [4.448, 0.716, 15.234], [10.062, 1.419, 15.391], [0.965, 5.162, 11.504], [4.35, 8.641, 15.674], [5.314, 6.562, 14.389], [1.574, 10.029, 13.136]]}, "run_times": ["melt and quench of 2 cells with the learned potential PET-MAD, 64 runs (162 atoms): 2,350 to 7,315 s each on 4 vCPUs (AMD EPYC, Intel Xeon).", "r²SCAN relaxation, 128 runs (162 atoms): 141 to 1,270 s each on 16 vCPUs (AMD EPYC, Intel Xeon).", "HSE06 single point, 4 runs (162 atoms): 645 to 1,052 s each on 16 vCPUs (AMD EPYC, Intel Xeon)."]}